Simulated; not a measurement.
{"formula": "W3Te2Se4", "space_group": "P-6m2", "property": "point defect", "of": {"defect": "Se vacancy", "site": ["Se", "2g", 0, 0, 0.251]}, "method": {"name": "r²SCAN+rVV10 supercell at one k-point, searched from several starting structures in PBEsol, corrected for its size, and set against HSE06's band edges", "program": "VASP 6.6.1, with our DFT code for the band edges and the permittivity, and pydefect 0.10.1 for the correction", "known_error": "Seven anion vacancies' levels were 0.6 eV from measured ones on average; formation energies were 0.5 eV off for Schottky and Frenkel pairs, nearly all in halides, and a like calculation of neutral oxygen vacancies was 0.8 eV off."}, "notes": ["The remaining notes are on the crystal's structure and ground state.", "Without spin–orbit coupling, a narrow gap in r²SCAN+rVV10 of a compound of Sb, Te, Hg or Tl can be too wide as well as too narrow.", "With spin–orbit coupling a gap in r²SCAN+rVV10 is usually too narrow, so it needn't be nearer the real one than the gap without."], "caution": "Some of these results are doubtful; see the notes after them.", "structure": {"cell": {"a": 3.373, "c": 20.91}, "sites": [["W", "1a", 0, 0, 0], ["W", "2h", "1/3", "2/3", 0.3295], ["Te", "2h", "1/3", "2/3", 0.0893], ["Se", "2g", 0, 0, 0.251], ["Se", "2g", 0, 0, 0.4079]], "relaxed_in": "r²SCAN+rVV10", "starting_structure": "a calculated one from the Alexandria database"}, "values": {"host_band_gap_eV": 1.09, "stable_charges": [0, -1, -2], "further_charges_may_be_stable": true, "transition_levels": [{"charges": "0/-1", "above_valence_band_eV": 0.82, "below_conduction_band_eV": 0.27}, {"charges": "-1/-2", "above_valence_band_eV": 1.05, "below_conduction_band_eV": 0.04}], "formation_energy_with_fermi_level_at_valence_band_top_eV": {"0": 2.66, "-1": 3.48, "-2": 4.53}, "formation_energy_with_fermi_level_in_mid_gap_eV": 2.66, "growth_for_these_energies": {"favours_the_defect": "most", "chemical_potentials_from_elements_at_0_K_eV": {"Se": -0.92}, "in_equilibrium_with": ["the phases into which the crystal would decompose, in its place", "elemental W", "solid WSe₂ from the Materials Project"]}, "opposite_growth": {"chemical_potentials_from_elements_at_0_K_eV": {"Se": -0.75}, "in_equilibrium_with": ["the phases into which the crystal would decompose, in its place", "elemental Te", "solid WSe₂ from the Materials Project", "solid WTe₂ from the Materials Project"], "adds_to_formation_energy_eV": 0.17}, "unpaired_electrons": {"0": 0, "-1": 1, "-2": 0}, "capture_of_a_carrier": {"charge_before": -1, "captures": "hole", "zero_phonon_line_eV": 0.82, "relaxation_energy_eV": 0.11, "mean_phonon_energy_meV": 17, "huang_rhys_factor": 6.5, "classical_barrier_to_nonradiative_capture_eV": 1.18, "emission_peak_if_radiative_eV": 0.71, "emission_width_at_300_K_eV": 0.18}}, "ground_state": {"method": "r²SCAN+rVV10", "program": "our DFT code", "energy_above_hull_meV_per_atom": 50, "magnetic_order": "none"}, "notes_on_the_results": {"notes": ["Charges from +2 to −2 were calculated, in a supercell of 81 atoms whose images lie 10.1 Å apart. There, at one mean-value k-point, away from Γ, VASP relaxed ten defect structures with PBEsol, and then, with r²SCAN+rVV10, the best at each charge that the defect held. A relaxation stops, often at its first step in the second functional, once it is predicted to gain under 4 meV more in the first or 8 meV in the second, and that gain is counted. One that runs out of steps may have up to 50 meV left. The size correction (after Kumagai and Oba) uses a static permittivity of 6.0 to 16.1 by axis. Of two sites it is on the one that is lowest at a charge of +2, by 0.06 eV in PBEsol. Its other charges were started only there, and on another site its levels may differ.", "Aligned by the mean electrostatic potential, HSE06's valence-band top lies 0.15 eV below r²SCAN+rVV10's, and its conduction-band bottom 0.14 eV above r²SCAN+rVV10's, whose gap is 0.80 eV with the supercell's settings. These values leave out spin–orbit coupling, which narrows the ground state's gap by 0.24 eV. Unless it is said below, a deep level stays put while those edges move, so its depth changes by that edge's shift.", "At a charge of 0, its 3 nearest W (at first 2.55 Å away) move about 0.05 Å inwards. At a charge of −1, with one unpaired electron and 79% of the atoms' spin on two W, its 3 nearest W (at first 2.55 Å away) move about 0.05 Å inwards. At a charge of −2, its 3 nearest W (at first 2.55 Å away) move about 0.1 Å inwards.", "These energies put the crystal 50 meV per atom above its competing phases of other formulas, so it is taken as level with them, which narrows the chemical potentials' range or fixes them.", "At a charge of −1 the defect can capture a hole from the valence-band top, which frees 0.82 eV. The atoms then move, by 2.4 amu^½ Å in mass-weighted distance, and give 0.11 eV to phonons, so the emission peaks at 0.71 eV. By the forces that set off that motion, the phonons' mean energy is 17 meV, and so the Huang–Rhys factor is 6.5. That makes the band 0.10 eV wide at half its height in the cold, and 0.18 eV at 300 K. The two states' parabolas cross 1.2 eV up, which is the classical barrier to capture without light. Any error in HSE06's gap passes into these energies. Stiff modes rule the phonons' mean energy, so the Huang–Rhys factor is a lower bound. In our tests in GaN, this method's emission peaks were 0.15 to 0.9 eV too low.", "That near the conduction-band bottom, and at so high a charge, (−1/−2) may not lie in the gap at all, given the error of the correction for the cell's size.", "With the Fermi level at the valence-band top, Te on Se's site and a distant vacancy of Te together cost 1.0 eV less, so there this vacancy may turn into such a pair.", "The level (−1/−2) lies inside r²SCAN's own conduction band, and would leave the gap if it moved with that edge to HSE06's. The charge −1 is stable by only 0.12 eV, which is within this method's error, so it may not be stable at all."]}, "run_times": {"this_property": ["Our DFT code, r²SCAN single point, 2 runs (9 atoms): 12 s (98 k-points) and 16 s (242 k-points) on 4 vCPUs (AMD EPYC).", "Our DFT code, r²SCAN single point with band energies, 2 runs (9 atoms, 98 k-points): 12 s (bands at 6 k-points) and 16 s (bands at 39 k-points) on 4 vCPUs (AMD EPYC).", "Our DFT code, HSE06 single point with band energies (9 atoms, 128 k-points, bands at 3 k-points): 1.8 min on 16 vCPUs (AMD EPYC).", "Our DFT code, r²SCAN single point with band energies (9 atoms, 162 k-points, bands at 4 k-points): 12 s on 4 vCPUs (AMD EPYC).", "Our DFT code, r²SCAN DFPT Γ-point phonons, permittivity and Born charges with their ground state (9 atoms, 242 k-points, further k-points of its own for the field's response): 75 s on 16 vCPUs (AMD EPYC).", "pydefect, finite-size charge corrections, 11 runs: 2 to 4 s each on 4 vCPUs (AMD EPYC), summing to 34 s.", "Its runs, timed or not, include those on the perfect crystal, and any on an element, but not those behind its hull of competing phases."]}}